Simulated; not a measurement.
{"formula": "NaAlI4", "space_group": "Pnma", "property": "surface energy and band edges", "of": {"face": "(1 0 0)", "termination": "2 I, with Na at 0.74 Å beneath it as cut"}, "method": {"name": "r²SCAN+rVV10 on a slab, with HSE06 for the band edges that are marked so", "program": "dft", "known_error": "In our tests on ten faces, ionisation energies were on average 0.4 eV off in HSE06 and 0.8 in r²SCAN, and up to 1.1 and 1.7 too low (MgO), and seven faces' affinities 0.3 and 0.4 eV off on average, and up to 0.9 and 1.2; the surface energy is untested."}, "notes": ["The cut breaks 6.2 Na–I (3.31 Å) bonds per nm², for the two new faces together.", "The slab is bare and stoichiometric. A learned potential (PET-OMat) chose its cut and starting positions, from which r²SCAN+rVV10 relaxed it, with its middle held. A reconstruction may have been missed.", "The remaining notes are on the crystal's structure and ground state.", "The gap of a halide in r²SCAN+rVV10 is typically 25 to 35% too narrow, by our tests.", "With spin–orbit coupling a gap in r²SCAN+rVV10 is usually too narrow, so it needn't be nearer the real one than the gap without."], "caution": "The crystal's structure or ground state is in some doubt; see the notes after the results.", "values": {"surface_energy_J_per_m2": 0.14, "ionisation_energy_eV": 6.46, "electron_affinity_eV": 2.5, "ionisation_energy_hse06_eV": 6.84, "electron_affinity_hse06_eV": 2.35, "gap_at_face_eV": 3.95, "tensile_surface_stress_averaged_over_directions_N_per_m": 0.0, "outer_atoms_move_out_from_slab_middle_A": {"I": 0.1}}, "structure": {"cell": {"a": 14.714, "b": 8.063, "c": 8.014}, "sites": [["Na", "4c", 0.1523, 0.25, 0.0532], ["Al", "4c", 0.3986, 0.25, 0.3026], ["I", "4c", 0.0367, 0.25, 0.3855], ["I", "4c", 0.4483, 0.25, 0.6075], ["I", "8d", 0.2023, 0.4987, 0.7399]], "relaxed_in": "r²SCAN+rVV10", "starting_structure": "a measured one from the Crystallography Open Database", "slab": {"atoms": 48, "thickness_A": 29.4, "surface_cell": {"a": 8.06, "b": 8.01, "gamma": 90.0}}}, "ground_state": {"method": "r²SCAN+rVV10", "program": "dft", "energy_above_hull_meV_per_atom": 0, "magnetic_order": "none"}, "notes_on_the_results": {"notes": ["The values leave out spin–orbit coupling, which takes the crystal's gap from 3.95 to 3.79 eV, and can move both band edges.", "The remaining notes are on the crystal's structure and ground state.", "The ground state's band edges weren't searched for again with spin–orbit coupling, so its gap with that may be too wide."]}, "run_times": {"this_property": ["The learned potential PET-OMat, first guess at the structure, which DFT may not use (24 atoms): 13 s on 4 vCPUs (AMD EPYC).", "The learned potential PET-OMat, screening and relaxations of candidate slabs, 3 runs (at most 128 atoms): from 90 s (1 face) to 12 min (13 faces) on 16 vCPUs (AMD EPYC), summing to 17 min.", "r²SCAN+rVV10 relaxation in a fixed cell, 3 runs (4 k-points, cell with vacuum): from 5 s (48 atoms, 5 steps) to 6 s (72 atoms, 5 steps) on one H100 GPU, summing to 17 s.", "r²SCAN+rVV10 relaxation in a fixed cell, 2 runs (4 k-points, cell with vacuum): 60 s (48 atoms, 5 steps) and 1.9 min (72 atoms, 9 steps) on 16 vCPUs (Intel Xeon).", "r²SCAN+rVV10 relaxation in a fixed cell (24 atoms, 4 k-points, cell with vacuum, 5 steps): 1.9 min on 4 vCPUs (Intel Xeon Platinum 8124M).", "r²SCAN+rVV10 single point, 7 runs: from 26 s (24 atoms, 20 k-points) to 77 s (48 atoms, 4 k-points, cell with vacuum) on 4 vCPUs, summing to 5.3 min.", "r²SCAN+rVV10 single point (72 atoms, 4 k-points, cell with vacuum): 4 s on one H100 GPU.", "r²SCAN+rVV10 single point, 4 runs (cell with vacuum): from 16 s (48 atoms, 2 k-points) to 59 s (48 atoms, 9 k-points) on 16 vCPUs, summing to 2.0 min.", "r²SCAN+rVV10 single point with band energies, 3 runs (cell with vacuum): from 60 s (48 atoms, 9 k-points, bands at 16 k-points) to 5.3 min (72 atoms, 4 k-points, bands at 12 k-points) on 16 vCPUs, summing to 9.7 min.", "r²SCAN+rVV10 single point with band energies (24 atoms, 8 k-points, bands at 1 k-point): 21 s on 4 vCPUs (Intel Xeon Platinum 8488C).", "HSE06 single point with band energies (24 atoms, 8 k-points, bands at 1 k-point): 31 s on 32 vCPUs (Intel Xeon).", "HSE06 single point, 3 runs (cell with vacuum): from 38 s (24 atoms, 4 k-points) to 4.4 min (48 atoms, 2 k-points) on 16 vCPUs, summing to 7.3 min.", "Together these used 11 vCPU-hours and 21 s of an H100.", "These runs were for 3 cuts of its faces together."]}}